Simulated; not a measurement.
{"formula": "NaNiIrO4", "space_group": "Imma", "property": "electric field gradients and quadrupole couplings", "method": {"name": "r²SCAN+U (U = 2.4 eV on Ni)", "program": "our DFT code", "known_error": "These runs use our DFT code's usual PAW data, as the ground state did."}, "notes": ["The gradients are for atoms at rest. Vzz is the tensor's principal value of largest size. A coupling is the size of eQVzz/h, for the isotope's tabulated quadrupole moment Q (Stone, IAEA, INDC(NDS)-0833, 2021). A site's number counts its element's sites in the structure's order.", "Spin–orbit coupling is left out, which can move the gradients at and beside Ir. In our tests it moved some heavy elements' by next to nothing, and Bi's in Bi₂Se₃ by over half.", "The gradients are those of the magnetic state, whose order, uneven filling of the orbitals or slight distortion can give a site a gradient or an asymmetry that the structure's symmetry forbids. Where it makes a site's atoms differ, the largest is given. An NQR line leaves out the hyperfine field of that order, which would split it.", "The gradient at Ir depends on how its open d shell is filled, which spin–orbit coupling, left out here, can change. In our tests on four salts of Fe with nearly degenerate d orbitals, the splittings were mostly 1.6 to 3 times too large.", "The remaining notes are on the crystal's structure and ground state.", "The magnetic orders were compared without spin–orbit coupling, which is strong on Ir, and can change which is lowest.", "r²SCAN+U can choose the wrong magnetic order, or give one to a crystal that really has none."], "caution": "The crystal's structure or ground state is in some doubt; see the notes after the results.", "structure": {"cell": {"a": 6.151, "b": 6.295, "c": 8.632}, "sites": [["Na", "4e", 0, 0.25, 0.6374], ["Ni", "4c", 0.25, 0.25, 0.25], ["Ir", "4a", 0, 0, 0], ["O", "8h", 0, 0.0407, 0.2206], ["O", "8i", 0.2041, 0.25, 0.003]], "relaxed_in": "r²SCAN+U (U = 2.4 eV on Ni)", "starting_structure": "a calculated one from the Alexandria database"}, "values": {"sites": {"Na": {"Vzz_1e21_V_per_m2": -0.32, "asymmetry": 0.75, "isotope": "23Na", "quadrupole_coupling_size_MHz": 0.802, "highest_NQR_line_MHz": 0.437}, "Ni": {"Vzz_1e21_V_per_m2": 2.83, "asymmetry": 0.54, "isotope": "61Ni", "quadrupole_coupling_size_MHz": 11.1, "highest_NQR_line_MHz": 5.8}, "Ir": {"Vzz_1e21_V_per_m2": -10.4, "asymmetry": 0.06, "Vzz_axis": "along b", "isotope": "191Ir", "quadrupole_coupling_size_MHz": 204, "highest_NQR_line_MHz": 102}, "O1": {"Vzz_1e21_V_per_m2": -4.7, "asymmetry": 0.55, "isotope": "17O", "quadrupole_coupling_size_MHz": 2.91, "highest_NQR_line_MHz": 0.828}, "O2": {"Vzz_1e21_V_per_m2": 7.05, "asymmetry": 0.74, "isotope": "17O", "quadrupole_coupling_size_MHz": 4.36, "highest_NQR_line_MHz": 1.21}}}, "ground_state": {"method": "r²SCAN+U", "program": "our DFT code", "energy_above_hull_meV_per_atom": 36, "magnetic_order": "ferrimagnetic"}, "notes_on_the_results": {"notes": ["Among the atoms of Ir, Vzz lies along 2 different directions.", "By Löwdin's projections in our DFT code, Ir's d orbitals hold 6.79 electrons, and dxy + dx²−y² − (dxz + dyz)/2 − dz² is −0.01, with z along the axis of Vzz. These counts move charge from anions to cations, so they compare only between sites with like neighbours, and to about 0.03 electron. A positive imbalance makes Vzz more positive, but uneven p orbitals, which aren't counted, often outweigh it.", "The gradient at Ir is less sure than the known error says.", "The gradient at Ni is less sure than the known error says. In our repeats of gradients over 0.3 × 10²¹ V/m² that passed our other checks, our DFT code's and VASP's sizes differed by over a quarter at 17 of 48 sites of Ni, against 4% of the sites of most other elements.", "The remaining notes are on the crystal's structure and ground state.", "The electrons with a U may settle in several states, and this is the lowest that a search found in this cell.", "The crystal has moments on Ir, which has no U, and in our tests on such compounds the gap in r²SCAN+U was typically a third of HSE06's.", "We don't give the band gap with spin–orbit coupling, which is in doubt."]}, "run_times": {"this_property": ["Our DFT code, r²SCAN+U single point with electric field gradients (14 atoms, 6×6×6 k-mesh, spin-polarised): 63 s on 4 vCPUs (Intel Xeon).", "Our DFT code, r²SCAN+U single point (14 atoms, 6×6×6 k-mesh, spin-polarised): 18 s on 16 vCPUs (Intel Xeon).", "Together these used 9.0 vCPU-minutes."]}}